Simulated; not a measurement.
{"step": "Al(C2H5)3Cl* + RuCl3* → Al(C2H5)2Cl* + Ru(C2H5)Cl3*", "face": "RuAl(110)", "about": "Part of a network of reactions for the thermal atomic layer deposition of RuAl on itself. The slab was cut from the crystal at rev-vdW-DF2's lattice (a = 2.993 Å), and is 6.3 Å thick, with its lowest 50% of atoms held and Al and Ru outermost. In rev-vdW-DF2 its surface energy is 42% above that of the lowest face that was tried, (100), at chemical potentials midway between those of the film's equilibria with its two neighbouring solids. In rev-vdW-DF2's tests of this slab with Cl, CO and an adatom, a finer k-mesh than the energies' moved an energy of adsorption by up to 0.007 eV (0.4%), a wider cell (where the site was the same) by 0.01 eV (0.6%), and more held layers by 0.05 eV (2.7%), where the percentages are of those energies' mean size. The clean slab has no moment in rev-vdW-DF2, but r²SCAN+rVV10 has a magnetic state that is 1 meV an atom lower, which isn't used.", "method": "Plane-wave PAW DFT in our DFT code. rev-vdW-DF2 made the structures and vibrations, from starts that learned potentials proposed, and r²SCAN+rVV10, optB88-vdW and RPBE are single points on those structures. optB88-vdW is close kin to rev-vdW-DF2, so their agreement shows little, and RPBE has no dispersion, so it binds large fragments too weakly. A star marks what is adsorbed. Each fragment is alone in its cell on a clean face, where a film that grows is crowded and rough. Energies are electronic, with no zero-point energy unless they say so. The slab is Al56Ru56, with its lowest 56 atoms held, in a cell of 1.77 nm² by 27.5 Å, with a dipole correction. Its k-mesh is 2×2 shifted for structures and 3×3 shifted for energies, which are extrapolated from a Gaussian smearing of 0.2 eV. Each energy had a search for lower electronic states. rev-vdW-DF2's also tested for a magnet, and the other methods have spin only where it found one. Wavenumbers are with the slab held still, so by the reduced mass the stretch of a bond to one of its atoms is too low, by up to about half where that atom is much the lighter. Reactants and products are each at their lowest found, and apart, from runs that aren't among those timed here. Atoms count as bonded within 1.22 times the sum of their covalent radii plus 0.1 Å, and hollows of different stacking aren't told apart.", "search": "The learned potential PET-MAD began 18 scans and 40 guesses with the bonds half made, and refined the lowest, which it also tried at 24 other places. Another learned potential climbed from 32 copies of the lowest tops. DFT tried 3 of the lowest paths, and a lower one may exist. Moves between sites and conformers are taken to be faster than the step. One calculator jumped between all these structures, which is the likely cause of any warning on its trajectory's energy.", "known_errors": ["Against 15 barriers of small molecules on Ru, Rh, Ir and NiAl, derived from measurements (three are those of functionals that match molecular beams, one of them RPBE), the mean absolute error was 0.41 eV (46% of the mean size) in rev-vdW-DF2, 0.50 (55%) in r²SCAN+rVV10, 0.35 (39%) in optB88-vdW and 0.16 (18%) in RPBE. On average rev-vdW-DF2 put the 7 from the gas 0.56 eV (77%) too low, the 5 splittings on the surface 0.29 eV (31%) too low and the 3 recombinations 0.28 eV (22%) too high. In rev-vdW-DF2, 29 differences between them of over 0.2 eV (0.87 on average) were 58% off, and 86% had the right sign. So rev-vdW-DF2 missed our pass mark (0.2 eV and 25%, with differences under 50% off and 85% right in sign). RPBE met it. Trends between faces are barely tested. No measured case had a halogen, a precursor or a large ligand, or was on Mo or a silicide.", "In all 26 whole reactions that were checked against tabulated enthalpies (of metal halides, carbonyls and RuO₄), all four methods put the way from the gaseous precursor to the film too far uphill, by a mean 1.6 to 1.9 eV a molecule (47% to 57% of the mean size). Their spread doesn't show this error, and how it's shared among the steps is unknown.", "A random 162 steps were searched again on PET-MAD alone, about three times as hard and from another seed. In rev-vdW-DF2 its top was over 0.1 eV lower (about 14% of a typical barrier) in 24, and that much higher in 11. Only 10 of the lower ones were converged saddles that lead to the products, and those were at most 0.5 eV lower.", "As a test of the program alone, VASP made r²SCAN+rVV10 single points on the same structures for 1099 steps of smaller fragments without spin. Its barriers differed from our DFT code's by a mean 0.004 eV (0.6% of their mean size), and by at most 0.03."], "outcome": "On the lowest proposed path DFT found no saddle, and its start relaxed straight to the products. The top is no stationary point: DFT relaxed it with its reacting coordinates held where PET-MAD's path was highest, and with springs on any other bond within the adsorbate that was about to part.", "reaction_energy_eV": {"rev-vdW-DF2": -1.65, "r²SCAN+rVV10": -1.86, "optB88-vdW": -1.67, "RPBE": -1.5, "range": "0.36 eV, 22% of their mean size (0.21 eV without RPBE)", "signs": "agree"}, "in_rev-vdW-DF2": {"apart": {"Al(C2H5)3Cl*": "Al to 1 Al and 1 Ru; C to 2 Ru; H to 1 Ru; Cl to 1 Al and 2 Ru", "RuCl3*": "Ru to 2 Al and 2 Ru; Cl to 1 Ru; Cl to 2 Ru (×2)", "Al(C2H5)2Cl*": "Al to 1 Al and 2 Ru; C to 1 Ru; Cl to 1 Ru", "Ru(C2H5)Cl3*": "Ru to 1 Al and 2 Ru; C to 1 Ru; H to 1 Ru; Cl to 1 Ru (×3)"}, "along_the_path": {"top": {"eV_against_the_top_on_the_structures_mesh": 0.0, "parting_Al1–C16_Å": 2.17, "forming_C16–Ru24_Å": 2.33, "bonded": "Cl to 1 Ru (×3); Ru to 2 Al and 2 Ru; Cl to 1 Al and 1 Ru"}, "after": {"eV_against_the_top_on_the_structures_mesh": -0.99, "parting_Al1–C16_Å": 3.58, "forming_C16–Ru24_Å": 2.06, "bonded": "Al to 1 Al and 1 Ru; Cl to 2 Ru; Ru to 2 Al and 2 Ru; Cl to 1 Ru (×2); Cl to 1 Al and 1 Ru"}}, "at_the_top": {"bonds_to_the_slab_Å": {"Cl23–Ru(s)": [2.53], "Ru24–Al(s)": [2.64, 2.65], "Ru24–Ru(s)": [2.9, 2.97], "Cl25–Ru(s)": [2.37], "Cl26–Ru(s)": [2.38], "Cl27–Al(s)": [2.49], "Cl27–Ru(s)": [2.61]}, "own_bonds_Å": {"Al1–C2": 1.98, "C2–C5": 1.53, "Al1–C9": 1.99, "C9–C12": 1.53, "Al1–C16": 2.17, "C16–C19": 1.5, "C19–H20": 1.15, "Al1–Cl23": 2.29, "C16–Ru24": 2.33, "C19–Ru24": 2.53, "H20–Ru24": 2.0, "Ru24–Cl25": 2.38, "Ru24–Cl26": 2.38, "Ru24–Cl27": 2.49}, "bader_charge_e": -1.69, "bader_charges_e": {"Al1": 2.25, "C2": -0.64, "C5": 0.04, "C9": -0.65, "C12": 0.02, "C16": -0.58, "C19": 0.01, "Cl23": -0.74, "Ru24": 0.13, "Cl25": -0.47, "Cl26": -0.47, "Cl27": -0.59}, "work_function_eV": {"clean": 4.91, "with_it": 4.58}, "d_band_centre_of_the_bonded_atoms_when_clean_eV": -0.83, "largest_move_of_a_slab_atom_Å": 0.17, "wavenumbers_cm-1": "82i 30 45 50 55 71 75 87 90 96 123 126 134 144 150 154 161 165 177 192 202 209 222 223 227 248 251 269 274 288 292 312 344 353 514 568 599 625 666 744 864 867 899 920 934 975 985 988 1032 1119 1146 1168 1180 1214 1333 1339 1347 1350 1368 1383 1389 1397 1434 1446 1457 1482 2394 2704 2719 2906 2915 2917 2922 2930 2940 2966 2969 2970 2996 3029 3045", "structure_Å": "Al1 0.00 0.00 3.67; C2 -0.45 0.59 5.50; H3 -0.54 -0.29 6.15; H4 0.46 1.12 5.86; C5 -1.67 1.51 5.65; H6 -1.54 2.44 5.07; H7 -2.59 1.04 5.29; H8 -1.85 1.80 6.70; C9 1.67 -1.01 3.26; H10 2.39 -0.75 4.06; H11 2.14 -0.63 2.32; C12 1.51 -2.53 3.17; H13 0.92 -2.82 2.26; H14 2.47 -3.06 3.09; H15 0.96 -2.95 4.03; C16 -1.68 -1.23 3.06; H17 -2.18 -0.36 2.63; H18 -0.89 -1.74 2.47; C19 -2.21 -1.88 4.31; H20 -3.03 -2.67 4.12; H21 -2.71 -1.16 4.97; H22 -1.45 -2.45 4.86; Cl23 0.06 2.01 2.57; Ru24 -3.15 -2.78 2.13; Cl25 -4.85 -1.15 2.45; Cl26 -1.57 -4.54 2.43; Cl27 -4.83 -4.63 2.11; Ru(s) 0.45 2.43 0.10; Al(s) -4.37 -3.55 -0.09; Al(s) -1.96 -1.81 -0.01; Ru(s) -1.89 -4.39 0.07; Ru(s) -4.44 -1.02 0.12; Ru(s) -4.39 -6.16 0.04"}}, "notes": ["Whatever has over nine atoms other than H is in a wider cell than the rest. Each energy is taken against its own cell's clean slab."], "doubts": ["Some of these results are doubtful; see the notes after them."], "notes_on_the_results": {"doubts": ["Al(C2H5)3Cl* is 0.15 eV higher in rev-vdW-DF2 in the lowest pose found with no bond past the usual limit."]}, "run_times": ["a search for a fragment's poses with the learned potential PET-MAD (135 atoms): 2,122 s on 16 vCPUs (Intel Xeon).", "a search for a step's saddles with the learned potential PET-MAD (139 atoms): 2,860 s on 16 vCPUs (AMD EPYC).", "rev-vdW-DF2 search for a saddle and its ends in our DFT code, with the learned potential PET-MAD choosing the steps, 2 runs (139 atoms): 2,852 to 8,705 s each on 16 vCPUs (Intel Xeon).", "rev-vdW-DF2 relaxation of a slab in our DFT code (112 atoms): 59 s on 16 vCPUs (Intel Xeon).", "rev-vdW-DF2 single point on a slab in our DFT code, with a search for lower electronic states, 3 runs (112 to 139 atoms): 66 to 834 s each on 16 vCPUs (AMD EPYC, Intel Xeon).", "r²SCAN+rVV10 single point on a slab in our DFT code, with a search for lower electronic states, 2 runs (112 to 139 atoms): 235 to 734 s each on 16 vCPUs (AMD EPYC, Intel Xeon).", "optB88-vdW single point on a slab in our DFT code, with a search for lower electronic states, 2 runs (112 to 139 atoms): 93 to 145 s each on 16 vCPUs (AMD EPYC, Intel Xeon).", "RPBE single point on a slab in our DFT code, with a search for lower electronic states, 2 runs (112 to 139 atoms): 84 to 173 s each on 16 vCPUs (Intel Xeon).", "searches for saddles and their ends with a learned potential, and not DFT (139 atoms): 16 s on one shared H100.", "rev-vdW-DF2 force constants of an adsorbate by finite differences in our DFT code, 5 runs (139 atoms): 882 to 3,406 s each on 16 vCPUs (AMD EPYC, Intel Xeon)."]}